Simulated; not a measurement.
{"formula": "LaY3(BO3)4", "space_group": "R32", "property": "refractive index and optical absorption", "method": {"name": "r²SCAN by independent particles, moved to HSE06's gap, without excitons, local fields, phonons or spin–orbit coupling", "program": "dft", "known_error": "In our tests on 54 crystals with direct gaps over 1.2 eV, it missed the refractive index measured below the gap by 3% on average, while Abbe numbers were about a quarter too high, and absorption near the edge was often only half the measured."}, "notes": ["r²SCAN misplaces the f levels of La, so the transitions from or to them are unreliable.", "The onsets share the error of HSE06's gap. In our tests on 19 crystals other than halides to which it gave over 6 eV, HSE06 missed the measured gap, mostly an edge of absorption, by 0.65 eV on average, and was usually too narrow.", "The remaining notes are on the crystal's structure and ground state.", "The gap in r²SCAN is typically 20 to 30% too narrow, by our tests."], "caution": "Some of these results are doubtful; see the notes after them.", "values": {"refractive_index_at_long_wavelengths": 1.72, "electronic_permittivity": 2.95, "refractive_index_at_589_nm": 1.73, "refractive_index_at_589_nm_by_polarisation": {"across c": 1.75, "along c": 1.7}, "birefringence_at_long_wavelengths": 0.052, "birefringence_at_589_nm": 0.054, "abbe_number": 64, "onset_of_direct_absorption_at_1_per_μm_eV": 6.7, "onset_above_band_gap_eV": 0.24, "onset_of_direct_absorption_at_10_per_μm_eV": 6.98, "direct_absorption_at_589_nm_per_μm": 0, "efficiency_of_an_ideal_solar_cell_0.5_μm_thick_by_direct_absorption_percent": 0.0}, "structure": {"cell": {"a": 10.147, "c": 8.536}, "sites": [["La", "3a", 0, 0, 0], ["Y", "9d", 0.5375, 0, 0], ["B", "3b", 0, 0, 0.5], ["B", "9e", 0.4609, 0, 0.5], ["O", "9e", 0.5962, 0, 0.5], ["O", "9e", 0.8646, 0, 0.5], ["O", "18f", 0.0061, 0.2018, 0.1731]], "relaxed_in": "r²SCAN", "starting_structure": "a calculated one from the Alexandria database"}, "ground_state": {"method": "r²SCAN", "program": "dft", "energy_above_hull_meV_per_atom": 45, "magnetic_order": "none"}, "notes_on_the_results": {"notes": ["Every transition is moved up by 1.68 eV, which makes the least direct gap 6.45 eV, as in HSE06. That is also its band gap.", "The transition across r²SCAN's least direct gap, at Γ, is weak: its Kane energy 2|p|²/m is 0.02 eV, as a mean over polarisations (0.00 across c and 0.07 along c). The first transition at that point whose mean Kane energy is 1 eV or more lies 1.45 eV higher.", "The polarisations' onsets lie close together: their spread, from where one reaches 1 per μm to where all do, is 0.03 eV.", "Up to 13 eV, the mean ε₂, smoothed by 0.1 eV, has peaks of 0.49 at 7.0 eV, 4.9 at 9.8 eV and 3.9 at 11.8 eV.", "Spin–orbit coupling, which is left out, narrows the band gap by 0.07 eV, and may move the onsets by as much."]}, "run_times": {"this_property": ["HSE06 single point with band energies (20 atoms, 3×3×3 k-mesh, bands at 3 k-points): 22 s on 16 vCPUs (AMD EPYC).", "r²SCAN single point with independent-particle optics (20 atoms, 80 k-points, 148 bands, k·p interpolation between the k-points): 93 s on 4 vCPUs (AMD EPYC).", "r²SCAN single point with independent-particle optics (20 atoms, 80 k-points, 1 k-point for the optics, 64 empty bands): 22 s on 4 vCPUs (AMD EPYC).", "Together these used 14 vCPU-minutes."]}}